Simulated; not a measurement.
{"formula": "NaHg2AcF8", "space_group": "P2/m", "property": "band gap", "method": {"name": "HSE06, without phonons or spin–orbit coupling, but for the values that name the coupling", "program": "dft"}, "notes": ["HSE06's band edges were sought on its k-mesh, at points where the ground state's bands lie at or near their edges, and where its own levels pointed to a narrower gap. So a place that symmetry doesn't fix is usually taken from those bands, and is only rough.", "The change that spin–orbit coupling makes to the gap is from HSE06 made self-consistent with it.", "Coordinates of k are in the reciprocal axes of the conventional cell."], "values": {"band_gap_eV": 4.18, "gap_type": "indirect", "valence_top_at": "near k = (0.26, 0.5, −0.38)", "conduction_bottom_at": "Γ", "least_direct_gap_eV": 4.37, "least_direct_gap_at": "Γ", "band_gap_with_spin_orbit_eV": 4.06, "least_direct_gap_with_spin_orbit_eV": 4.24}, "structure": {"cell": {"a": 5.603, "b": 4.045, "c": 8.225, "beta": 90.66}, "sites": [["Na", "1a", 0, 0, 0], ["Hg", "2n", 0.4706, 0.5, 0.7843], ["Ac", "1c", 0, 0, 0.5], ["F", "2m", 0.2153, 0, 0.7678], ["F", "2m", 0.3045, 0, 0.2844], ["F", "2n", 0.2476, 0.5, 0.0248], ["F", "2n", 0.2538, 0.5, 0.5387]], "relaxed_in": "r²SCAN", "starting_structure": "a calculated one from the Alexandria database"}, "ground_state": {"method": "r²SCAN", "program": "dft", "energy_above_hull_meV_per_atom": 66, "band_gap_eV": 2.85, "band_gap_with_spin_orbit_eV": 2.72, "magnetic_order": "none"}, "notes_on_the_results": {"notes": ["The remaining notes are on the crystal's structure and ground state.", "The crystal's relaxation began in space group P-1 with 12 atoms in the primitive cell, and ended within 0.03 Å of the higher symmetry of space group P2/m."], "on_the_method": {"known_error": "In our tests on ten ionic halides to which it gave 4 to 6 eV, HSE06 was 1.1 to 2.6 eV narrower than the measured band gap."}}, "run_times": {"this_property": ["HSE06 single point with band energies, 2 runs (12 atoms): 10 s (16 k-points, bands at 2 k-points) and 32 s (64 k-points, bands at 1 k-point) on 16 vCPUs (Intel Xeon).", "HSE06+SOC single point with band energies (12 atoms, 16 k-points, bands at 2 k-points): 3.4 min on 32 vCPUs (Intel Xeon).", "Together these used 2.0 vCPU-hours."]}}